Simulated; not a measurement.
{"formula": "CaCu8In3", "space_group": "R3m", "property": "orbital make-up of the electronic states", "method": {"name": "r²SCAN, with Löwdin's projections of the states", "program": "our DFT code", "known_error": "In our tests on 61 crystals, our DFT code and VASP agreed within 0.05 eV on a centre and 1 point on a share nine times in ten, but another choice of orbitals often changes a share by 10 to 60% of itself, and typically moves a centre by 0.1 eV, or by 0.3 for an early metal's d and 0.7 for a metal's p."}, "notes": ["Our DFT code projects the states on free atoms' orbitals, made orthogonal by Löwdin's method, and our own script averages over energy, so counts and shares are approximate.", "A shell's centre is the mean energy of the middle 80% of its filled states, over all its element's atoms, and its marks are the means around their 10% and 90% points. Its count includes its share of the bonds, so a formally empty shell has one too.", "Energies are from the Fermi level, and states are counted down to −12 eV, or −17 for In 5s and In 5p. A shell may have gaps between its marks, so its centre is a mean and needn't be a level. Weight in a distant band can pull a mark far out, and the centre too.", "Densities of states are of both spins, and are converged to about 5%, except beside narrow peaks and in dips. Those at the Fermi level are averaged over about 0.1 eV, so beside a steep edge they take in its tail.", "The rest of the states lies in shells that aren't named, such as most elements' outer s, or in no orbital, as between the atoms. Most metals' empty p shells aren't projected on, so their neighbours' counts and shares take in part of that weight.", "The empty d shell of Ca is projected on for the shares, and not for the counts.", "The d shell of Ca is wide enough to take in part of the neighbours' states, so its weight at the Fermi level can be too high.", "These states are calculated without spin–orbit coupling, which would split In 5p."], "values": {"filled_shells": {"Cu 3d": {"electrons_per_atom": 9.8, "centre_eV": -2.97, "lower_mark_eV": -4.1, "upper_mark_eV": -1.9}, "In 5s": {"electrons_per_atom": 1.3, "centre_eV": -5.66, "lower_mark_eV": -9.0, "upper_mark_eV": -1.2}, "In 5p": {"electrons_per_atom": 2.6, "centre_eV": -3.41, "lower_mark_eV": -7.2, "upper_mark_eV": -0.3}}, "states_at_the_fermi_level_per_eV_per_atom": 0.47, "mean_states_per_eV_per_atom_in_ranges_from_the_fermi_level": {"−1.5 to 0 eV": 0.4, "−0.3 to 0 eV": 0.49, "0 to 0.3 eV": 0.3, "0 to 1.5 eV": 0.21}, "shares_at_the_fermi_level_percent": {"In 5p": 44, "Cu 3d": 21, "Ca 3d": 10, "In 5s": 4, "the rest": 22}, "states_at_the_fermi_level_per_eV_per_atom_of_its_element": {"Ca 3d": 0.53, "Cu 3d": 0.15, "In 5s": 0.066, "In 5p": 0.81}}, "structure": {"cell": {"a": 5.029, "c": 24.807}, "sites": [["Ca", "3a", 0, 0, 0], ["Cu", "3a", 0, 0, 0.1871], ["Cu", "3a", 0, 0, 0.6878], ["Cu", "9b", 0.1654, 0.8346, 0.7722], ["Cu", "9b", 0.1676, 0.8324, 0.2688], ["In", "3a", 0, 0, 0.377], ["In", "3a", 0, 0, 0.4995], ["In", "3a", 0, 0, 0.8742]], "relaxed_in": "r²SCAN", "starting_structure": "a calculated one from the Alexandria database"}, "ground_state": {"method": "r²SCAN", "program": "our DFT code", "energy_above_hull_meV_per_atom": 60, "magnetic_order": "none"}, "notes_on_the_results": {"notes": ["Within 1.5 eV of the Fermi level the density of states, per eV and atom and averaged over about 0.1 eV, is highest (0.55) at the lower end of that range. Within 1.5 eV of the Fermi level it is lowest (0.15) at +0.80 eV."]}, "run_times": {"this_property": ["Our DFT code, r²SCAN single point with density of states, 2 runs (12 atoms, 8×8×8 k-mesh, 15×15×15 k-mesh for the density of states): 71 to 86 s each on 16 vCPUs (AMD EPYC).", "Of these, the runs added for the analysis of the shells (methods run: r²SCAN) used 23 vCPU-minutes.", "Of these, the runs added for the analysis of the Fermi level (methods run: r²SCAN) used 19 vCPU-minutes.", "A calculation may also rest on runs that weren't added for it."]}}